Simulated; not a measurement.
{"formula": "LaNiNpO6", "space_group": "P-31c", "property": "effective masses", "method": {"name": "r²SCAN+U without spin–orbit coupling or phonons, as the bare bands' conductivity masses, averaged over each edge's carriers at 300 K", "program": "The DFT code and BoltzTraP2 26.3.1"}, "notes": ["A carrier's mass is the harmonic mean over directions.", "The distance to the next band is the least at one k-point, among the states within 0.1 eV of the edge.", "The moments are held in their order, which a real crystal may have lost at 300 K. Another order, even of nearly the same energy, can halve or double a heavy mass.", "Values are capped at 50 mₑ. A heavier mass is only rough, and the interpolation's noise can make it far too light.", "These masses can depend strongly on the U, and with the same U two codes differed by a quarter in one of our tests. Real carriers in such a crystal may hop as small polarons, which are left out.", "In reality an actinide's 5f bands are much changed by spin–orbit coupling and by correlation, which are left out, so the figures for any edge that is made of them are only a rough guide.", "The remaining notes are on the crystal's structure and ground state.", "In our tests on oxides of divalent Mn or Ni, the gap in r²SCAN with a U was mostly too narrow, by up to 1.8 eV.", "With spin–orbit coupling a gap in r²SCAN+U is usually too narrow, so it needn't be nearer the real one than the gap without.", "r²SCAN+U can choose the wrong magnetic order, or give one to a crystal that really has none."], "caution": "Some of these results are doubtful; see the notes after them.", "structure": {"cell": {"a": 5.295, "c": 10.605}, "sites": [["La", "2b", 0, 0, 0], ["Ni", "2c", "1/3", "2/3", 0.25], ["Np", "2d", "2/3", "1/3", 0.25], ["O", "12i", 0.0077, 0.3643, 0.6432]], "relaxed_in": "r²SCAN+U (U = 2.4 eV on Ni)", "starting_structure": "a calculated one from the Alexandria database"}, "values": {"electron_mass_mₑ": "over 50", "electron_masses_by_direction_mₑ": {"in the ab plane": "over 50", "along c": "over 50"}, "electron_density_of_states_mass_mₑ": 43, "effective_density_of_conduction_states_at_300_K_per_cm3": 7.1e+21, "conduction_bottom_at": "Γ", "distance_to_the_next_conduction_band_of_its_spin_eV": 0.01, "hole_mass_mₑ": 8.0, "hole_masses_by_direction_mₑ": {"in the ab plane": 5.3, "along c": "over 50"}, "hole_density_of_states_mass_mₑ": 13, "effective_density_of_valence_states_at_300_K_per_cm3": 1.2e+21, "valence_top_at": "M", "distance_to_the_next_valence_band_of_its_spin_eV": 0.09}, "ground_state": {"method": "r²SCAN+U", "program": "dft", "energy_above_hull_meV_per_atom": 31, "magnetic_order": "antiferromagnetic", "kind_of_order_is_decided_in_this_method": false}, "notes_on_the_results": {"notes": ["Electrons, whose edge lies at Γ: 600 mₑ in the ab plane and 1700 along c, with a harmonic mean of 760. Their density-of-states mass, with all bands and valleys, is 43.2 mₑ. At the edge's own wavevector, the next band of its spin lies 0.03 eV higher. Among the states within 0.1 eV of the edge, that vertical distance falls to about 0.01 eV.", "Holes, whose edge lies at M: 5.33 mₑ in the ab plane and 500 along c, with a harmonic mean of 7.95. Their density-of-states mass, with all bands and valleys, is 13.1 mₑ. At the edge's own wavevector, the next band of its spin lies 0.29 eV lower. Among the states within 0.1 eV of the edge, that vertical distance falls to about 0.09 eV.", "The gap of these bands, 0.90 eV, is well under HSE06's, 2.52, but HSE06 can overstate the gaps of such compounds, so either may be the nearer.", "The remaining notes are on the crystal's structure and ground state.", "The magnetic order is undecided, since the lowest states are too close to rank with confidence."], "on_the_method": {"known_error": "We have no test on magnets or on bands as narrow as its electrons' and holes', whose masses depend strongly on the functional and the U, and whose real carriers often hop as small polarons."}}, "run_times": {"this_property": ["r²SCAN+U single point with band energies, 4 runs (18 atoms, 196 k-points, spin-polarised): from 55 s (bands at 35 k-points) to 3.2 min (bands at 320 k-points) on 16 vCPUs (Intel Xeon), summing to 9.0 min.", "BoltzTraP2, band interpolation and Boltzmann transport (18 atoms, 14 bands, 148 irreducible k-points): 8 s on 4 vCPUs (AMD EPYC).", "Together these used 2.4 vCPU-hours."]}}